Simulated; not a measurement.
{"formula": "CsAcMnTe3", "space_group": "P2_1/m", "property": "Bader charges", "method": {"name": "r²SCAN+rVV10, with Bader's analysis of the density", "program": "our DFT code", "known_error": "In our tests on over 100 crystals, our DFT code's and VASP's mean charges of an element differed by 0.01 e in the median, and by about 0.3 e at most, in perchlorates, where our DFT code's match a calculation with all the electrons."}, "notes": ["Sites are numbered by element in the order of the structure's list, and are given only where an element's atoms differ by 0.05 e or more.", "A Bader charge is not an oxidation state: in a salt it's usually smaller, and in an alloy it also counts how the atoms share the space.", "Our own script averages the atoms' charges, and gives any maximum of the density on a bond between two like atoms of a non-metal or metalloid to those atoms.", "The values leave out spin–orbit coupling.", "The remaining notes are on the crystal's structure and ground state.", "Without a U, the gap in r²SCAN+rVV10 of a compound with moments on an open d shell can be several times too narrow.", "With spin–orbit coupling a gap in r²SCAN+rVV10 is usually too narrow, so it needn't be nearer the real one than the gap without.", "r²SCAN+rVV10 can choose the wrong magnetic order, or give one to a crystal that really has none."], "structure": {"cell": {"a": 10.539, "b": 4.7, "c": 10.764, "beta": 106.52}, "sites": [["Cs", "2e", 0.2014, 0.25, 0.2375], ["Mn", "2e", 0.0771, 0.25, 0.5998], ["Ac", "2e", 0.6716, 0.25, 0.1431], ["Te", "2e", 0.1053, 0.25, 0.8569], ["Te", "2e", 0.5375, 0.25, 0.827], ["Te", "2e", 0.8148, 0.25, 0.4712]], "relaxed_in": "r²SCAN+rVV10", "starting_structure": "a calculated one from the Alexandria database"}, "values": {"mean_charges_e": {"Cs": 0.79, "Mn": 0.9, "Ac": 1.91, "Te": -1.2}, "charges_of_unlike_sites_e": {"Te1": -1.2, "Te2": -1.31, "Te3": -1.08}, "mean_basin_volumes_Å3": {"Cs": 40.3, "Mn": 16.7, "Ac": 27.4, "Te": 52.6}}, "ground_state": {"method": "r²SCAN+rVV10", "program": "our DFT code", "energy_above_hull_meV_per_atom": 43, "magnetic_order": "antiferromagnetic"}, "notes_on_the_results": {"notes": ["The basins leave out 5% of the cell, where the density is under 0.001 electrons per bohr³."]}, "run_times": {"this_property": ["Our DFT code, r²SCAN+rVV10 single point with Bader charges (12 atoms, 72 k-points, spin-polarised): 2.1 min on 16 vCPUs (Intel Xeon)."]}}